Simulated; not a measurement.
{"title": "Ge dissolved in NiAl", "series": ["Ge in intermetallic compounds, on a host atom's site", "Guests in NiAl, on the Al site", "Guests in NiAl, on the Ni site"], "method": "Plane-wave PAW DFT in our DFT code, in a neutral periodic cell of the ideal crystal, of fixed size, at 0 K, with no zero-point energy or spin–orbit coupling. The learned potential PET-OMat-S 1.0 proposed starting structures, and gives none of the values. r²SCAN relaxed them with quicker settings: a 2×2×2 k-mesh, a smearing of 0.2 eV, coarser grids, larger cores for a host's late metals, and plane waves that fade out around 390 eV. r²SCAN's energies are single points at those structures, on a 6×6×6 mesh (interpolated from a coarser one) with that cutoff at 510 eV and a search for lower electronic and magnetic states, and are extrapolated from a smearing of 0.1 eV to none. PBEsol, RPBE and optB86b-vdW gave single points on the coarse mesh, with spin only where r²SCAN has moments and with those structures stretched to each one's own lattice, and take r²SCAN's correction for the mesh.", "definitions": "A solution energy is that of putting one guest atom in the crystal, and is positive where that costs energy. The guest comes from diamond-cubic Ge. A removed host atom goes to a reservoir at either of two limits. Each is where the host meets that pure element (face-centred cubic Ni; face-centred cubic Al) or, if that comes first, where the other element's vacancies cost nothing. Each method has its own limits, which are named as in r²SCAN. These are outer bounds, which ignore antisites, the host's other compounds and any that the guest would form. A relaxation volume is by how much the defect would swell a free crystal, from the cell's pressure. The strain energy is roughly what that swelling would take off the solution energy, and hasn't been taken off. A route's highest saddle includes the making of any vacancy, and so is its activation energy in equilibrium, along its easiest direction. Routes and sites that aren't listed aren't compared, and may be lower.", "known_errors": "These solution energies haven't been checked against measurements. In compounds, activation energies were on average 51% off the measured ones, and 9 of 10 were too high. That misses our mark for the values. In tests, a final mesh 1.6 times as dense moved 9 solution energies by 0.03 eV on average (0.9% of their size, and 0.06 eV at most). Cells of twice the size moved 15 solution energies by 0.05 eV on average (1.4% of their size, and 0.19 eV at most). VASP in our DFT code's place moved 9 solution energies by 0.01 eV on average (0.3% of their size, and 0.03 eV at most).", "doubts": ["Some of these results are doubtful; see the notes after them."], "host": {"name": "NiAl", "structure": "CsCl type", "space_group": "Pm-3m (221)", "r²SCAN lattice constants, Å": [2.864, 2.864, 2.864], "r²SCAN bulk modulus, GPa": 176, "supercell": "108 sites, at least 12.15 Å from their images", "formation energy, eV per atom": {"r²SCAN": -0.67, "PBEsol": -0.67, "RPBE": -0.64, "optB86b-vdW": -0.66}, "r²SCAN mean Bader charges, e": {"Ni": -1.94, "Al": 1.94}, "r²SCAN chemical potentials, in eV from the pure elements'": {"Ni-rich": {"Ni": 0.0, "Al": -1.35}, "Al-rich (where Ni vacancies cost nothing)": {"Ni": -1.06, "Al": -0.29}}}, "sites": {"on the Ni site": {"solution energy, eV": {"against pure Ni": {"r²SCAN": 2.52, "PBEsol": 2.27, "RPBE": 2.31, "optB86b-vdW": 2.36}, "Ni-rich": {"r²SCAN": 2.52, "PBEsol": 2.27, "RPBE": 2.31, "optB86b-vdW": 2.36}, "Al-rich (where Ni vacancies cost nothing)": {"r²SCAN": 1.47, "PBEsol": 1.15, "RPBE": 1.27, "optB86b-vdW": 1.3}}, "agreement": "r²SCAN, PBEsol, RPBE and optB86b-vdW put its value against pure Ni from 2.27 to 2.52 eV, a spread of 10% of r²SCAN's value.", "in r²SCAN": {"guest's nearest atoms' distances, Å": {"Al": [2.59, 2.59, 2.59, 2.59, 2.59, 2.59, 2.59, 2.59], "Ni": [2.85, 2.85, 2.86, 2.86, 2.86, 2.86]}, "guest's Bader charge, e": -1.63, "guest's Bader volume, Å³": 20.4, "guest's moment, μB": 0.0, "relaxation volume, Å³": 7.5, "those distances in the perfect crystal, Å": {"Al": [2.48, 2.48, 2.48, 2.48, 2.48, 2.48, 2.48, 2.48], "Ni": [2.86, 2.86, 2.86, 2.86, 2.86, 2.86]}, "guest's distance from the site, Å": 0.0, "largest move of a host atom, Å": 0.11, "strain energy of the fixed cell, eV": 0.02, "atoms around the guest (x y z from it, Å)": "Al -1.49 -1.50 -1.49; Al -1.49 -1.50 1.49; Al -1.49 1.50 -1.49; Al 1.50 -1.49 -1.49; Al -1.49 1.50 1.49; Al 1.50 -1.49 1.49; Al 1.50 1.50 1.49; Al 1.50 1.50 -1.49; Ni -2.85 0.00 0.00; Ni 0.00 0.00 -2.85; Ni 0.00 0.00 2.86; Ni 0.00 -2.86 0.00; Ni 2.86 0.00 0.00; Ni 0.00 2.86 0.00"}}, "on the Al site": {"solution energy, eV": {"against pure Al": {"r²SCAN": 1.17, "PBEsol": 0.87, "RPBE": 1.07, "optB86b-vdW": 1.03}, "Ni-rich": {"r²SCAN": -0.17, "PBEsol": -0.47, "RPBE": -0.21, "optB86b-vdW": -0.28}, "Al-rich (where Ni vacancies cost nothing)": {"r²SCAN": 0.88, "PBEsol": 0.65, "RPBE": 0.84, "optB86b-vdW": 0.78}}, "agreement": "r²SCAN, PBEsol, RPBE and optB86b-vdW put its value against pure Al from 0.87 to 1.17 eV, a spread of 26% of r²SCAN's value.", "in r²SCAN": {"guest's nearest atoms' distances, Å": {"Ni": [2.45, 2.45, 2.45, 2.45, 2.45, 2.45, 2.45, 2.45], "Al": [2.9, 2.9, 2.9, 2.9, 2.9, 2.9]}, "guest's Bader charge, e": -0.14, "guest's Bader volume, Å³": 13.9, "guest's moment, μB": 0.0, "relaxation volume, Å³": 0.5, "those distances in the perfect crystal, Å": {"Ni": [2.48, 2.48, 2.48, 2.48, 2.48, 2.48, 2.48, 2.48], "Al": [2.86, 2.86, 2.86, 2.86, 2.86, 2.86]}, "guest's distance from the site, Å": 0.0, "largest move of a host atom, Å": 0.03, "strain energy of the fixed cell, eV": 0.0, "atoms around the guest (x y z from it, Å)": "Ni 1.42 1.41 1.42; Ni -1.42 -1.42 -1.42; Ni 1.42 -1.41 1.42; Ni -1.42 1.42 -1.42; Ni -1.42 -1.42 1.42; Ni 1.42 -1.42 -1.42; Ni 1.42 1.42 -1.42; Ni -1.42 1.42 1.42; Al 0.00 2.90 0.00; Al 0.00 0.00 -2.90; Al 0.00 -2.90 0.00; Al -2.90 0.00 0.00; Al 0.00 0.00 2.90; Al 2.90 0.00 0.00"}}}, "compared": {"Ni-rich": {"lowest of these sites": {"r²SCAN": "Al site", "PBEsol": "Al site", "RPBE": "Al site", "optB86b-vdW": "Al site"}, "each route's highest saddle over the guest on its lowest site, eV": {"by Ni vacancies": {"r²SCAN": 6.34, "PBEsol": 6.36, "RPBE": 5.85, "optB86b-vdW": 6.12}, "by Al vacancies": {"r²SCAN": 2.82, "PBEsol": 2.66, "RPBE": 2.34, "optB86b-vdW": 2.42}}, "lowest of these routes": {"r²SCAN": "by Al vacancies", "PBEsol": "by Al vacancies", "RPBE": "by Al vacancies", "optB86b-vdW": "by Al vacancies"}}, "Al-rich (where Ni vacancies cost nothing)": {"lowest of these sites": {"r²SCAN": "Al site", "PBEsol": "Al site", "RPBE": "Al site", "optB86b-vdW": "Al site"}, "each route's highest saddle over the guest on its lowest site, eV": {"by Ni vacancies": {"r²SCAN": 3.17, "PBEsol": 3.0, "RPBE": 2.73, "optB86b-vdW": 2.93}, "by Al vacancies": {"r²SCAN": 3.88, "PBEsol": 3.78, "RPBE": 3.39, "optB86b-vdW": 3.48}}, "lowest of these routes": {"r²SCAN": "by Ni vacancies", "PBEsol": "by Ni vacancies", "RPBE": "by Ni vacancies", "optB86b-vdW": "by Ni vacancies"}}}, "notes_on_the_results": {"doubts": ["The route by Ni vacancies has doubts, which its own record lists.", "The route by Al vacancies has doubts, which its own record lists."]}, "run_times": ["r²SCAN relaxation of the perfect supercell, in our DFT code (108 atoms): 32 s on 16 vCPUs (AMD EPYC).", "r²SCAN single points at the full cutoff, on the fine mesh with a search for lower electronic states, and on the coarse mesh, in our DFT code, 3 runs (108 atoms): 1,017 to 1,630 s each on 16 vCPUs (AMD EPYC, Intel Xeon).", "single points in PBEsol, RPBE, optB86b-vdW, in our DFT code, 3 runs (108 atoms): 93 to 258 s each on 8 vCPUs (AMD EPYC, Intel Xeon).", "relaxations of a reference crystal or molecule in each functional, in our DFT code, 8 runs (1 to 8 atoms): 6 to 23 s each on 8 vCPUs (AMD EPYC, Intel Xeon).", "a search for single sites' forms with the learned potential PET-OMat-S 1.0, which only proposes structures, 2 runs (108 atoms): 35 to 37 s each on 4 vCPUs (Intel Xeon).", "r²SCAN relaxations of one site, in our DFT code, 2 runs (108 atoms): 26 to 35 s each on 8 vCPUs (AMD EPYC)."]}